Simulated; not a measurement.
{"formula": "Ba2LaCu2CoO7", "space_group": "Pmmm", "property": "magnetic ground state among collinear orders", "method": {"name": "r²SCAN", "program": "dft", "known_error": "On oxides and halides that come out as metals without a U in our tests, it told rightly whether a magnet has a net moment or is an antiferromagnet in 25 of 44, and gave moments to 32 of 38 that have no magnetic order. Its competing phases and elements may have used any of our builds. Put on one zero, their energies agreed within 0.13 meV per atom in nine of ten, but about one magnetic run in fifty ended in another state."}, "notes": ["The moments are spins alone, and a site's is that within a sphere whose radius is about 0.4 of its atom's shortest bond.", "A label such as O1 counts that element's sites, in the structure's order.", "r²SCAN binds monovalent Cu in oxides too weakly against divalent Cu and the metal, by about 0.1 eV for each Cu atom in our test against measurement. So it makes Cu₂O unstable against CuO and Cu, though the real one is stable.", "Plain r²SCAN's moments in the antiferromagnetic metals that we tested were about right where the measured ones are large, but 1 to 2 μB too high where those are about 2 μB or less. Plain r²SCAN also gives moments, small or large, to many metals that have no magnetic order.", "Without a U, r²SCAN can turn an insulating oxide or halide with moments into a metal."], "caution": "Some of these results are doubtful; see the notes after them.", "values": {"magnetic_order": "antiferromagnetic", "kind_of_order_is_decided_in_this_method": true, "net_moment_μB_per_formula_unit": 0.0, "site_moments_μB": {"Cu": [0.05, -0.05], "Co": [2.02, -2.02], "O1": [0.11, -0.11], "O4": [0.18, -0.18]}, "list_of_orders": [{"order": "the ground state's order (spins opposed in none of the bridged Co–Co pairs at 3.91 Å, all of the other Co–Co pairs at 3.91 Å and all of the Co–Co pairs at 11.80 Å)", "energy_meV_per_magnetic_atom": -8.7}, {"order": "spins opposed in none of the bridged Co–Co pairs at 3.91 Å, all of the other Co–Co pairs at 3.91 Å and none of the Co–Co pairs at 11.80 Å", "energy_meV_per_magnetic_atom": -8.6}, {"order": "spins opposed in none of the bridged Co–Co pairs at 3.91 Å, none of the other Co–Co pairs at 3.91 Å and all of the Co–Co pairs at 11.80 Å", "energy_meV_per_magnetic_atom": -0.7}, {"order": "parallel spins", "energy_meV_per_magnetic_atom": 0}, {"order": "spins opposed in all of the bridged Co–Co pairs at 3.91 Å, all of the other Co–Co pairs at 3.91 Å and all of the Co–Co pairs at 11.80 Å (1.6 μB on Co)", "energy_meV_per_magnetic_atom": 54}]}, "structure": {"cell": {"a": 3.915, "b": 3.911, "c": 11.803}, "sites": [["Ba", "2q", 0, 0, 0.316], ["La", "1a", 0, 0, 0], ["Cu", "2t", 0.5, 0.5, 0.1474], ["Co", "1h", 0.5, 0.5, 0.5], ["O", "1d", 0.5, 0, 0.5], ["O", "2r", 0, 0.5, 0.1356], ["O", "2s", 0.5, 0, 0.1339], ["O", "2t", 0.5, 0.5, 0.3506]], "relaxed_in": "r²SCAN", "starting_structure": "a calculated one from the Materials Project"}, "ground_state": {"method": "r²SCAN", "program": "dft", "energy_above_hull_meV_per_atom": 26}, "notes_on_the_results": {"notes": ["By their coarse meshes of k-points, the list's energies can be several meV off.", "Spins are opposed in half of the Co–Co pairs at 3.91 Å and in all at 5.53 Å. The spins form alternating (101) layers, 3.7 Å apart. The pairs that O bridges at over 140° are Co–O–Co at 3.91 Å (180°), all parallel.", "This is the lowest state found from 19 collinear starts. The list's distances and energies, per Co, are from rougher runs with fewer k-points, on the structure relaxed from parallel spins. With the full k-points, and relaxed only where that promised a gain, this state lies 8.0 meV per Co below parallel spins. Relaxing this order promised next to no gain, so its structure is the one to which the parallel start relaxed. The list leaves out further states, from +0.2 up.", "By our own fit to the orders' energies, the couplings compete. So a non-collinear order, which this search leaves out, may be lower."]}}